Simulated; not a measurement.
{"formula": "Pd6PtAg2", "space_group": "C2/m", "property": "electric field gradients and quadrupole couplings", "method": {"name": "r²SCAN", "program": "our DFT code", "known_error": "These runs use our DFT code's usual PAW data, as the ground state did."}, "notes": ["The gradients are for atoms at rest. Vzz is the tensor's principal value of largest size. A coupling is the size of eQVzz/h, for the isotope's tabulated quadrupole moment Q (Stone, IAEA, INDC(NDS)-0833, 2021). A site's number counts its element's sites in the structure's order.", "Spin–orbit coupling is left out, which can move the gradients at and beside Pt. In our tests it moved some heavy elements' by next to nothing, and Bi's in Bi₂Se₃ by over half.", "We haven't compared a gradient at Pt with measurement, so the known error doesn't cover it.", "The gradients are those of the magnetic state, whose order, uneven filling of the orbitals or slight distortion can give a site a gradient or an asymmetry that the structure's symmetry forbids. Where it makes a site's atoms differ, the largest is given. An NQR line leaves out the hyperfine field of that order, which would split it.", "The remaining notes are on the crystal's structure and ground state.", "The magnetic orders were compared without spin–orbit coupling, which is strong on Pt, and can change which is lowest."], "caution": "Some of these results are doubtful; see the notes after them.", "values": {"sites": {"Pd1": {"Vzz_1e21_V_per_m2": 0.41, "asymmetry": 0.48, "isotope": "105Pd", "quadrupole_coupling_size_MHz": 6.49, "highest_NQR_line_MHz": 1.87}, "Pd2": {"Vzz_1e21_V_per_m2": -1.66, "asymmetry": 0.16, "isotope": "105Pd", "quadrupole_coupling_size_MHz": 26.5, "highest_NQR_line_MHz": 7.92}, "Pd3": {"Vzz_1e21_V_per_m2": 1.14, "asymmetry": 0.89, "isotope": "105Pd", "quadrupole_coupling_size_MHz": 18.1, "highest_NQR_line_MHz": 4.89}, "Pt": {"Vzz_1e21_V_per_m2": -0.96, "asymmetry": 0.77, "Vzz_axis": "along a"}, "Ag": {"Vzz_1e21_V_per_m2": -0.82, "asymmetry": 0.67}}}, "structure": {"cell": {"a": 8.809, "b": 3.948, "c": 8.404, "beta": 108.03}, "sites": [["Pd", "4i", 0.0039, 0, 0.672], ["Pd", "4i", 0.3299, 0, 0.109], ["Pd", "4i", 0.3396, 0, 0.7838], ["Pt", "2a", 0, 0, 0], ["Ag", "4i", 0.3327, 0, 0.4437]], "relaxed_in": "r²SCAN", "starting_structure": "a calculated one from the Alexandria database"}, "ground_state": {"method": "r²SCAN", "program": "our DFT code", "energy_above_hull_meV_per_atom": 20, "magnetic_order": "ferromagnetic", "kind_of_order_is_decided_in_this_method": false}, "notes_on_the_results": {"notes": ["By Löwdin's projections in our DFT code, Pt's d orbitals hold 8.97 electrons, and dxy + dx²−y² − (dxz + dyz)/2 − dz² is −0.01, with z along the axis of Vzz. These counts move charge from anions to cations, so they compare only between sites with like neighbours, and to about 0.03 electron. A positive imbalance makes Vzz more positive, but uneven p orbitals, which aren't counted, often outweigh it.", "The gradient at Pd1, Pd2, Pd3 and Pt is what is left of large parts that cancel. In our repeats of gradients over 0.3 × 10²¹ V/m² that passed our other checks, our DFT code's and VASP's sizes differed by over a quarter at 3 of 36 sites of Pd.", "At Pd1, Pd2, Pd3 and Ag, a coarser mesh of k-points may change the gradient by up to a quarter, or by 0.04 × 10²¹ V/m² where it is small.", "Where the asymmetry is near 1, Vzz's sign and axis say little.", "The remaining notes are on the crystal's structure and ground state.", "The magnetic order is undecided, since the lowest states are too close to rank with confidence. DFT often gives a metal weak moments that the real one lacks, so this one's may not be real.", "Spin–orbit coupling takes the ground state's largest spin moment from 0.43 to 0.22 μB."]}, "run_times": {"this_property": ["Our DFT code, r²SCAN single point with electric field gradients (9 atoms, 3,072 k-points, spin-polarised): 6.8 min on 16 vCPUs (Intel Xeon).", "Our DFT code, r²SCAN single point with electric field gradients on a coarser k-mesh as a check (9 atoms, 1,512 k-points, spin-polarised): 2.3 min on 16 vCPUs (Intel Xeon).", "Our DFT code, r²SCAN single point (9 atoms, 784 k-points, spin-polarised): 60 s on 16 vCPUs (AMD EPYC).", "Together these used 2.7 vCPU-hours."]}}